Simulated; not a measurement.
{"formula": "TiNbFe4", "space_group": "F-43m", "property": "surface energy and work function", "of": {"face": "(1 1 0)", "terminations": ["half a plane of Fe, with TiNbFe2 at 1.21 Å beneath it as cut", "half a plane of Fe, with TiNbFe2 at 1.21 Å beneath it as cut"]}, "method": {"name": "r²SCAN on a slab", "program": "dft", "known_error": "In our r²SCAN tests on four faces of Fe and Ni, work functions were 0.25 to 1.0 eV too low, and Fe's mean surface energy matched measurement; other magnets' are untested."}, "notes": ["The slab was started in the crystal's magnetic order, and no other was tried at the face.", "The surface stress is rough: in our test on one face of a metal, it went from 0.8 to 1.9 N/m with the mesh and the thickness.", "The moments are sizes, for each element's outermost atoms, however deep those lie. Each is within a sphere whose radius is about 0.4 of its atom's shortest bond, so a change in that bond at the face changes the value by that alone.", "The cut leaves half of one plane on each side, and a face that ends in a whole plane can have very different values.", "The cut breaks 21.1 Nb–Fe (2.84 Å), 21.1 Ti–Fe (2.84 Å), 18.1 Fe–Fe (2.42 to 2.43 Å) and 6.0 Ti–Nb (2.97 Å) bonds per nm², for the two new faces together.", "The slab's two sides end in the same planes, but their atoms may lie differently, so its energy and stress are their means, and any pair of numbers has one for each.", "The slab is bare and stoichiometric. A learned potential (PET-OMat) chose its cut and starting positions, from which r²SCAN relaxed it, with its middle held. A reconstruction may have been missed, and no other thickness was tried.", "The remaining notes are on the crystal's structure and ground state.", "r²SCAN puts the magnetic metals Cr, Fe and Co too low in energy beside many of their compounds, so one that has been made can seem unstable, most of all where that element is among its competing phases.", "r²SCAN can give a metal moments that are too large, or that the real one lacks, and can choose the wrong order."], "caution": "The crystal's structure or ground state is in some doubt; see the notes after the results.", "structure": {"cell": {"a": 6.853}, "sites": [["Ti", "4a", 0, 0, 0], ["Nb", "4c", 0.25, 0.25, 0.25], ["Fe", "16e", 0.6252, 0.6252, 0.6252]], "relaxed_in": "r²SCAN", "starting_structure": "a calculated one from the Alexandria database", "slab": {"atoms": 60, "thickness_A": 12.1, "surface_cell": {"a": 4.85, "b": 13.71, "gamma": 90.0}}}, "values": {"mean_surface_energy_J_per_m2": 2.68, "work_function_eV": [4.07, 4.13], "mean_tensile_surface_stress_averaged_over_directions_N_per_m": 1.7, "outer_atoms_move_out_from_slab_middle_A": [{"Fe": -0.08}, {"Fe": -0.09}], "moment_within_spheres_of_topmost_atoms_μB": [{"Fe": 2.92, "Ti": 1.17, "Nb": {"least": 0.77, "greatest": 1.16}}, {"Fe": 2.9, "Ti": 1.14, "Nb": 0.9}], "their_moment_within_spheres_in_the_crystal_μB": [{"Fe": 2.44, "Ti": 0.88, "Nb": 0.71}, {"Fe": 2.44, "Ti": 0.88, "Nb": 0.71}]}, "ground_state": {"method": "r²SCAN", "program": "dft", "energy_above_hull_meV_per_atom": 15, "magnetic_order": "ferrimagnetic"}, "notes_on_the_results": {"notes": ["Another cut of this face gives 2.66 J/m², as the mean of its two sides.", "Another cut of this face gives 2.7 J/m².", "The remaining notes are on the crystal's structure and ground state.", "Learned potentials relaxed some other structures of this formula and put them higher, and DFT didn't calculate them, so one may still be lower."]}, "run_times": {"this_property": ["The learned potential PET-OMat, first guess at the structure, which DFT may not use (6 atoms): 10 s on 4 vCPUs (Intel Xeon).", "The learned potential PET-OMat, screening and relaxations of candidate slabs, 3 runs (at most 96 atoms): from 29 s (1 face) to 2.2 min (7 faces) on 16 vCPUs (AMD EPYC), summing to 3.4 min.", "r²SCAN relaxation in a fixed cell, 8 runs (spin-polarised, cell with vacuum): from 32 s (18 atoms, 64 k-points, 5 steps) to 9.6 min (36 atoms, 32 k-points, 5 steps) on 16 vCPUs, summing to 26 min.", "r²SCAN single point, 12 runs (spin-polarised): from 19 s (18 atoms, 144 k-points, cell with vacuum) to 11 min (60 atoms, 48 k-points, cell with vacuum) on 16 vCPUs, summing to 40 min.", "r²SCAN single point, 2 runs (6 atoms, spin-polarised): 3.2 min (2,448 k-points) and 3.4 min (2,736 k-points) on 4 vCPUs (Intel Xeon).", "Together these used 19 vCPU-hours.", "These runs were for 8 cuts of its faces together."]}}